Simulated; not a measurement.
{"formula": "Ga2Al", "space_group": "Cmmm", "property": "optical response and colour of a metal", "method": {"name": "r²SCAN", "program": "dft", "known_error": "In our tests on 21 metals, its reflectance near 633 nm missed the measured one by 4 percentage points in the median, but by 19 to 28 in copper, TiN and AuAl₂, and in an earlier test by 38 in VN."}, "notes": ["The spectrum is that of independent particles, without local fields or spin–orbit coupling. The free electrons' damping isn't calculated, but taken as 0.1 eV. The transitions between bands are smeared by 0.1 eV, and their lifetimes, which would smooth peaks and dips, are left out.", "A reflectance is a flat surface's at normal incidence, and the colour is that of its mirror reflection in daylight. They and ε are means over polarisations. The film is free-standing and has that mean ε, and the sunlight is AM1.5G. The sphere is far smaller than the wavelength, and a value for a range is a mean over photon energy.", "The lowest plasmon is taken as the first energy at which ε₁ rises through zero with an ε₂ under 2, or under 5 if that zero is sharp. The strongest peak of energy loss can lie far higher. Over 8 eV ε₁ often grazes zero, so the plasmon can be many eV wide, and another zero could have counted. Its energy hasn't been tested against measurement."], "caution": "The crystal's structure or ground state is in some doubt; see the notes after the results.", "structure": {"cell": {"a": 4.085, "b": 12.571, "c": 3.953}, "sites": [["Ga", "2a", 0, 0, 0], ["Ga", "2c", 0.5, 0, 0.5], ["Ga", "4i", 0, 0.3309, 0], ["Al", "4j", 0, 0.1674, 0.5]], "relaxed_in": "r²SCAN", "starting_structure": "a calculated one from the Alexandria database"}, "values": {"unscreened_plasma_energy_of_free_electrons_eV": 11.73, "least_unscreened_plasma_energy_over_polarisations_eV": 11.46, "polarisation_of_plasmon_and_onset": "none, as they are those of the mean ε", "lowest_plasmon_eV": 14.34, "interband_onset_eV": null, "reflectance_percent": {"450 nm": 94, "550 nm": 94, "633 nm": 94, "650 nm": 94}, "permittivity_at_633_nm": {"ε1": -64, "ε2": 17}, "interband_ε2": {"0.5 eV": 238, "0.75 eV": 127, "1 eV": 74, "1.25 eV": 41, "1.5 eV": 37, "2 eV": 15, "3 eV": 3.9, "5 eV": 0.79}, "plasmonic_quality_−ε1/ε2_at_633_nm": 3.7, "colour_CIELAB": {"L*": 98, "a*": 0, "b*": 0, "C*": 0}, "sunlight_absorbed_by_an_opaque_piece_percent": 6, "daylight_through_a_10_nm_film_percent": 8, "width_of_hyperbolic_range_eV": 0.0, "absorption_of_a_small_sphere_in_water_um2_per_um3": {"400 to 700 nm": 1.5, "700 to 1350 nm": 0.49}, "mean_interband_ε2_from_800_to_2500_nm": 91}, "ground_state": {"method": "r²SCAN", "program": "dft", "energy_above_hull_meV_per_atom": 117, "magnetic_order": "none"}, "notes_on_the_results": {"notes": ["The free electrons' plasma energy is 11.73 eV (11.9 along a, 11.9 along b and 11.5 along c). With the transitions between bands, the lowest plasmon lies at 14.34 eV, where the mean ε₁ rises through zero and ε₂, with the free electrons' part, is 0.03.", "The mean ε₂ of the transitions between bands is already over 1 at 0.3 eV, the lowest energy that is looked at, so no onset is given. But it falls under 1 higher up. Counting only energies below 5 eV, it stays there longest from 4.66 eV, and that stretch lasts up to 20 eV, as far as is looked. A clear window, in which it stays under 1 just above the plasmon, is looked for only where the plasmon lies under 5 eV.", "At 633 nm, depending on the polarisation, it reflects 95% along a, 96% along b and 91% along c, a contrast of 5 points.", "The absorption of a small sphere of it in water has no strong, clear peak between 0.5 and 5 eV, but rises to 14 μm² per μm³ by 5 eV. The sphere's plasmon needs ε₁ near −3.5 and a small ε₂.", "The remaining notes are on the crystal's structure and ground state.", "The crystal's relaxation began in space group P2/m with 6 atoms in the primitive cell, and ended within 0.03 Å of the higher symmetry of space group Cmmm.", "Another structure of this formula, one from Alexandria in space group R-3m, lies 50 meV per atom below the crystal."]}, "run_times": {"this_property": ["r²SCAN single point with independent-particle optics (6 atoms, 576 k-points, 288-point k-mesh for the optics, 63 bands, k·p interpolation between the k-points): 3.0 min on 4 vCPUs (Intel Xeon)."]}}